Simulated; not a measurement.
{"formula": "ZnGa4Al2", "space_group": "P2_1/m", "property": "electric field gradients and quadrupole couplings", "method": {"name": "r²SCAN", "program": "dft", "known_error": "In our tests on 74 crystals, 83 quadrupole couplings of various elements lay typically 10% from the measured ones, and within 25% four times in five, though small ones can be far off."}, "notes": ["The gradients are for atoms at rest. Vzz is the tensor's principal value of largest size. A coupling is the size of eQVzz/h, for the isotope's tabulated quadrupole moment Q (Stone, IAEA, INDC(NDS)-0833, 2021). A site's number counts its element's sites in the structure's order."], "caution": "Some of these results are doubtful; see the notes after them.", "structure": {"cell": {"a": 6.456, "b": 5.085, "c": 7.706, "beta": 103.6}, "sites": [["Zn", "2e", 0.1673, 0.25, 0.1941], ["Ga", "2e", 0.1062, 0.25, 0.8578], ["Ga", "2e", 0.1261, 0.25, 0.5083], ["Ga", "4f", 0.4441, -0.0028, 0.7449], ["Al", "2e", 0.7466, 0.25, 0.5946], ["Al", "2e", 0.7474, 0.25, 0.0041]], "relaxed_in": "r²SCAN", "starting_structure": "a calculated one from the Alexandria database"}, "values": {"sites": {"Zn": {"Vzz_1e21_V_per_m2": -3.67, "asymmetry": 0.41, "isotope": "67Zn", "quadrupole_coupling_size_MHz": 10.8, "highest_NQR_line_MHz": 3.15}, "Ga1": {"Vzz_1e21_V_per_m2": -3.99, "asymmetry": 0.45, "isotope": "69Ga", "quadrupole_coupling_size_MHz": 16.5, "highest_NQR_line_MHz": 8.52}, "Ga2": {"Vzz_1e21_V_per_m2": -3.8, "asymmetry": 0.08, "isotope": "69Ga", "quadrupole_coupling_size_MHz": 15.7, "highest_NQR_line_MHz": 7.86}, "Ga3": {"Vzz_1e21_V_per_m2": -1.82, "asymmetry": 0.83, "isotope": "69Ga", "quadrupole_coupling_size_MHz": 7.55, "highest_NQR_line_MHz": 4.19}, "Al1": {"Vzz_1e21_V_per_m2": -0.73, "asymmetry": 0.36, "Vzz_axis": "along a", "isotope": "27Al", "quadrupole_coupling_size_MHz": 2.6, "highest_NQR_line_MHz": 0.762}, "Al2": {"Vzz_1e21_V_per_m2": -0.73, "asymmetry": 0.95, "Vzz_axis": "towards a neighbouring Zn", "isotope": "27Al", "quadrupole_coupling_size_MHz": 2.6, "highest_NQR_line_MHz": 0.694}}}, "ground_state": {"method": "r²SCAN", "program": "dft", "energy_above_hull_meV_per_atom": 121, "magnetic_order": "none"}, "notes_on_the_results": {"notes": ["At Al1, a coarser mesh of k-points changes the gradient by 5%.", "By Löwdin's projections, Al1's p orbital along the axis of Vzz holds 0.63 electrons, and the two across it 0.66 each on average; Al2's p orbital along the axis of Vzz holds 0.71 electrons, and the two across it 0.66 each on average. These counts move charge from anions to cations, so they compare only between sites with like neighbours, and to about 0.03 electron. In our tests an imbalance of under 0.2 electron followed the gradient poorly.", "At Zn, Ga1, Ga2 and Ga3, a coarser mesh of k-points may change the gradient by up to a quarter, or by 0.04 × 10²¹ V/m² where it is small.", "Where the asymmetry is near 1, Vzz's sign and axis say little.", "The remaining notes are on the crystal's structure and ground state.", "The crystal's relaxation moved far from the starting structure."]}, "run_times": {"this_property": ["r²SCAN single point with electric field gradients, 2 runs (14 atoms): 12 s (360 k-points) and 21 s (784 k-points) on 16 vCPUs (AMD EPYC).", "r²SCAN single point (14 atoms, 360 k-points): 23 s on 16 vCPUs (AMD EPYC).", "Together these used 15 vCPU-minutes."]}}